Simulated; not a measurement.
{"formula": "KPt2Te3", "space_group": "R-3m", "property": "spin–orbit splittings at the band edges", "method": {"name": "r²SCAN with spin–orbit coupling", "program": "dft", "known_error": "In our tests on 11 semiconductors with no atom heavier than tellurium, r²SCAN's split-off energies were typically 5% under the measured ones (in Carrier and Wei, arXiv:cond-mat/0403409), while its gaps are usually too narrow, and its spin splittings have had only one test against measurement (Sakano et al., arXiv:1205.3005)."}, "notes": ["The bands, and so the gap, were made self-consistent with spin–orbit coupling, with no atom moved.", "The crystal has an inversion, which with time reversal keeps every level twofold, so no band's spins are split.", "Coordinates of k are in the reciprocal axes of the conventional cell.", "The remaining notes are on the crystal's structure and ground state.", "Without spin–orbit coupling, a narrow gap in r²SCAN+rVV10 of a compound of Sb, Te, Hg or Tl can be too wide as well as too narrow.", "With spin–orbit coupling a gap in r²SCAN+rVV10 is usually too narrow, so it needn't be nearer the real one than the gap without."], "values": {"r²SCAN_gap_without_the_coupling_eV": 0.56, "r²SCAN_gap_with_the_coupling_eV": 0.4, "valence_top_at": "zone-boundary point k = (0, 0.5, 1)", "conduction_bottom_at": "zone-boundary point k = (0, 0.5, 1)", "valence_spin_splitting_meV": 0, "valence_spin_splitting_coefficient_α_eV_Å": 0, "conduction_spin_splitting_meV": 0, "conduction_spin_splitting_coefficient_α_eV_Å": 0}, "structure": {"cell": {"a": 7.935, "c": 19.353}, "sites": [["K", "6c", 0, 0, 0.2104], ["Pt", "3a", 0, 0, 0], ["Pt", "9e", 0.5, 0, 0], ["Te", "18h", 0.1624, 0.8376, 0.5984]], "relaxed_in": "r²SCAN+rVV10", "starting_structure": "a calculated one, made by putting other elements into a structure from the Materials Project or the Crystallography Open Database and relaxing it with the learned potential PET-OMat"}, "ground_state": {"method": "r²SCAN+rVV10", "program": "dft", "energy_above_hull_meV_per_atom": 0, "magnetic_order": "none"}, "notes_on_the_results": {"notes": ["Without the coupling, neither edge is a threefold level that lies clear of the other bands, so no split-off energy is given."]}, "run_times": {"this_property": ["r²SCAN single point (12 atoms, 3×3×3 k-mesh): 4 s on 4 vCPUs (Intel Xeon 6975P-C).", "r²SCAN single point (12 atoms, 5×5×5 k-mesh): 18 s on 4 vCPUs (Intel Xeon).", "r²SCAN single point with band energies (12 atoms, 4×4×4 k-mesh, bands at 61 k-points): 8 s on 16 vCPUs (AMD EPYC).", "r²SCAN single point with band energies (12 atoms, 4×4×4 k-mesh, bands at 26 k-points): 21 s on 4 vCPUs (Intel Xeon).", "r²SCAN+SOC single point with band energies (12 atoms, 50 k-points, with a search for the band edges over many further k-points): 13 s on 16 vCPUs (AMD EPYC).", "Together these used 8.5 vCPU-minutes."]}}